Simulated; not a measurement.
{"formula": "Ag2(NO3)Br", "space_group": "Pnma", "property": "point defect", "of": {"defect": "Ag vacancy", "site": ["Ag", "4c", 0.2599, 0.25, 0.9733]}, "method": {"name": "DD-RSH-CAM supercell at one k-point, with the atoms held where r²SCAN left them after a search in PBEsol, and corrected for its size", "program": "VASP 6.6.1, with our DFT code for the band gap and the permittivities, and pydefect 0.10.1 for the correction"}, "notes": ["Charges from +1 to −3 were calculated, in a supercell of 112 atoms whose images lie 12.2 Å apart. There, at one mean-value k-point, away from Γ, VASP relaxed 16 defect structures with PBEsol, and then, with r²SCAN, the best at each charge that the defect held. A relaxation stops, often at its first step in the second functional, once it is predicted to gain under 4 meV more in the first or 8 meV in the second, and that gain is counted. One that runs out of steps may have up to 50 meV left. The size correction (after Kumagai and Oba) uses a static permittivity taken as 9.4 to 9.7 by axis. In our DFT code's perturbation theory with r²SCAN a polar vibration is imaginary, at 61i cm⁻¹, so the crystal has no static permittivity of its own, and that vibration is taken as real and very soft. Of two sites it is on the one that is lowest at a charge of −1, by 0.02 eV in PBEsol. Its other charges were started only there, and on another site its levels may differ.", "In our tests on nine oxides of Zn, Cd or main-group metals, DD-RSH-CAM's gap was always wider than the measured one, by 0.7 eV on average. So this gap may be too wide, and levels may lie nearer one edge or both than is given.", "The remaining notes are on the crystal's structure and ground state.", "r²SCAN puts Cu's and Ag's filled d levels too high, so such a compound's gap is typically 0.8 to 1.5 eV too narrow, and can close."], "caution": "Some of these results are doubtful; see the notes after them.", "values": {"host_band_gap_eV": 4.66, "stable_charges": [0, -1], "further_charges_may_be_stable": true, "transition_levels": [{"charges": "0/-1", "above_valence_band_eV": 1.0, "below_conduction_band_eV": 3.66}]}, "structure": {"cell": {"a": 6.734, "b": 5.08, "c": 13.001}, "sites": [["Ag", "4c", 0.1399, 0.25, 0.2486], ["Ag", "4c", 0.2599, 0.25, 0.9733], ["N", "4c", 0.1456, 0.25, 0.6489], ["Br", "4c", 0.3885, 0.25, 0.4105], ["O", "4c", 0.2882, 0.25, 0.7102], ["O", "8d", 0.0719, 0.0363, 0.6178]], "relaxed_in": "r²SCAN", "starting_structure": "a measured one from the Crystallography Open Database"}, "ground_state": {"method": "r²SCAN", "program": "our DFT code", "energy_above_hull_meV_per_atom": 0, "magnetic_order": "none"}, "notes_on_the_results": {"notes": ["By its imaginary polar vibration the perfect crystal would distort at 0 K, and these numbers are for the undistorted form.", "VASP then ran DD-RSH-CAM on two of the defect's structures and on the perfect cell, with the atoms held. Those are the states that were stable in r²SCAN or might become so, and the hybrid hasn't tested any other charge. The valence-band top is the perfect cell's highest level, moved by r²SCAN's step from its k-point to the true top, and the gap of 4.7 eV is DD-RSH-CAM's by our DFT code. DD-RSH-CAM's share of exact exchange falls from 100% at short range to 25% at long range, which is the inverse of the crystal's electronic permittivity, and is half way between at 0.4 Å.", "As the Fermi level rises through the gap, the defect's charge goes from 0 to −1. (0/−1) lies 1.00 eV above the valence-band top and 3.66 eV below the conduction-band bottom. No positive state was found to be stable in the gap (but no starting structure put a second hole into the first one's distortion).", "Counting from the valence-band top, the study from r²SCAN's energies, in HSE06's gap of 3.1 eV, has (0/−1) at 0.97 eV. That puts (0/−1) 2.15 eV below HSE06's conduction-band bottom. That study's energy at a charge of 0 isn't plain r²SCAN's, whose self-interaction tends to spread a carrier. The trapped hole's energy is taken from its orbital, as calculated in the same structure without that carrier.", "At a charge of −1, its 4 nearest O (at first 2.64 Å away) move about 0.1 Å outwards, its 3 nearest Br (at first 2.85 to 2.92 Å away) move about 0.1 Å outwards, and its nearest N (at first 3.04 Å away) moves about 0.15 Å outwards. At a charge of 0, with one unpaired electron and 44% of the atoms' spin on one Ag, its 4 nearest O (at first 2.64 Å away) move about 0.1 Å outwards, its 3 nearest Br (at first 2.85 to 2.92 Å away) move about 0.1 Å outwards, and its nearest N (at first 3.04 Å away) moves about 0.1 Å outwards.", "At a charge of 0, DD-RSH-CAM leaves a force of 0.7 eV/Å, net of any in the perfect cell, on an atom, so that state might gain up to some tenths of an eV by relaxing. With self-interaction taken out, the study in r²SCAN traps a hole 0.97 eV from the valence-band top, at a charge of 0. Methods can differ by half an eV or more on such a carrier, even on one structure."], "on_the_method": {"known_error": "This sort of defect wasn't checked systematically, but donors' levels deeper than 0.1 eV were 0.4 eV from measured ones on average, and anion vacancies' 0.2 eV."}}, "run_times": {"this_property": ["Our DFT code, r²SCAN DFPT permittivity and Born charges with their ground state (28 atoms, 32 k-points, further k-points of its own for the field's response): 52 s on 16 vCPUs (AMD EPYC).", "Our DFT code, RPA@r²SCAN dielectric matrix at one q-point with its ground state (28 atoms, 2 k-points, 1,855 empty bands, 150 eV screening cutoff): 81 s on 16 vCPUs (AMD EPYC).", "Our DFT code, DD-RSH-CAM single point (28 atoms, 30 k-points): 3.6 min on 16 vCPUs (AMD EPYC).", "Our DFT code, DD-RSH-CAM's screened stand-in single point with band energies (28 atoms, 30 k-points, bands at 3 k-points): 7.7 min on 16 vCPUs (AMD EPYC).", "Our DFT code, r²SCAN single point (28 atoms, 24 k-points): 21 s on 4 vCPUs (AMD EPYC).", "Our DFT code, r²SCAN single point (28 atoms, 80 k-points): 11 s on 16 vCPUs (AMD EPYC).", "Our DFT code, HSE06 single point with band energies (28 atoms, 30 k-points, bands at 3 k-points): 4.2 min on 16 vCPUs (AMD EPYC).", "Our DFT code, r²SCAN single point with band energies (28 atoms, 64 k-points, bands at 4 k-points): 11 s on 16 vCPUs (AMD EPYC).", "Our DFT code, r²SCAN DFPT Γ-point phonons, permittivity and Born charges with their ground state (28 atoms, 32 k-points, further k-points of its own for the field's response): 2.0 min on 16 vCPUs (AMD EPYC).", "pydefect, finite-size charge corrections, 24 runs: 2 to 8 s each on 4 vCPUs, summing to 83 s.", "Its runs, timed or not, include those on the perfect crystal, and the semilocal search for the defect's structures."]}}